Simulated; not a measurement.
{"formula": "Ca3ZnON2", "space_group": "P4/mmm", "property": "Seebeck coefficient against doping and temperature", "of": {"carriers": "electrons"}, "method": {"name": "Boltzmann equation at a constant relaxation time, on r²SCAN's bands with spin–orbit coupling", "program": "The DFT code and BoltzTraP2 26.3.1", "known_error": "In our tests on 18 doped crystals with gaps under 1 eV in r²SCAN, it missed 76 measured coefficients by 24 μV/K in the median, and nine in ten by under 100. Our checks add no k-points between the lines that a note describes, so a value can occasionally be off by several times what they show, above all where many bands cross near an edge, as in a supercell."}, "notes": ["Each mass is that of one parabolic band with as many electrons and the same conductivity or Seebeck coefficient. Those are of the electrons alone, and count the undoped crystal's own among them.", "The values without an axis are for grains of all orientations side by side.", "While one sign of carrier conducts, the coefficient depends on how the relaxation time changes with energy, and not on its length. The second set of values has scattering in proportion to the density of states, which in doped crystals missed measurements by more, nearly always falling short, and sometimes had the wrong sign.", "The highest power factor is sought among the dopings of 10¹⁷ to 10²¹ per cm³ that give the coefficient the carriers' own sign, and leave the Fermi level within 0.5 eV of the gap.", "Doping only moves the Fermi level in the static crystal's bands, which is crude at 10²¹ per cm³. Phonon drag and polarons are left out, and whether the crystal can be so doped or so heated isn't calculated."], "caution": "Some of these results are doubtful; see the notes after them.", "values": {"net_doping_per_cm3": [1e+18, 1e+19, 1e+20, 1e+21], "seebeck_coefficient_microvolt_per_K": {"300 K": [-591, -394, -206, -59], "600 K": [-670, -480, -284, -104], "900 K": [-157, -484, -326, -137]}, "seebeck_coefficient_with_scattering_by_density_of_states_microvolt_per_K": {"300 K": [-537, -341, -158, -52], "600 K": [-628, -440, -249, -91], "900 K": [-73, -445, -298, -120]}, "seebeck_coefficient_by_axis_microvolt_per_K": {"a": {"300 K": [-596, -398, -210, -61], "600 K": [-674, -484, -288, -106], "900 K": [-153, -486, -328, -138]}, "c": {"300 K": [-557, -359, -166, -27], "600 K": [-622, -430, -234, -71], "900 K": [-216, -452, -286, -122]}}, "conductivity_over_relaxation_time_1e18_per_ohm_m_s": {"300 K": [0.026, 0.26, 2.5, 23], "600 K": [0.024, 0.24, 2.4, 22], "900 K": [0.084, 0.24, 2.3, 22]}, "conductivity_over_relaxation_time_by_axis_1e18_per_ohm_m_s": {"a": {"300 K": [0.034, 0.34, 3.4, 33], "600 K": [0.034, 0.33, 3.3, 32], "900 K": [0.12, 0.34, 3.2, 31]}, "c": {"300 K": [0.0088, 0.088, 0.79, 3.4], "600 K": [0.0059, 0.058, 0.54, 3.2], "900 K": [0.015, 0.047, 0.43, 3.1]}}, "undoped_seebeck_coefficient_microvolt_per_K": {"600 K": 21, "900 K": 6}, "undoped_seebeck_coefficient_with_scattering_by_density_of_states_microvolt_per_K": {"600 K": 161, "900 K": 81}, "undoped_seebeck_coefficient_by_axis_microvolt_per_K": {"a": {"600 K": 27, "900 K": 10}, "c": {"600 K": -55, "900 K": -74}}, "undoped_conductivity_over_relaxation_time_1e18_per_ohm_m_s": {"600 K": 0.0032, "900 K": 0.081}, "undoped_conductivity_over_relaxation_time_by_axis_1e18_per_ohm_m_s": {"a": {"600 K": 0.0044, "900 K": 0.11}, "c": {"600 K": 0.0007, "900 K": 0.014}}, "undoped_carriers_of_each_sign_per_cm3": {"600 K": 6.3e+16, "900 K": 1.7e+18}, "fermi_level_above_the_conduction_band_bottom_eV": {"300 K": [-0.11, -0.05, 0.02, 0.16], "600 K": [-0.28, -0.16, -0.04, 0.15], "900 K": [-0.4, -0.29, -0.1, 0.13]}, "conductivity_mass_in_electron_masses": {"300 K": [1.1, 1.1, 1.1, 1.2], "600 K": [1.2, 1.2, 1.2, 1.3], "900 K": [1.2, 1.2, 1.2, 1.3]}, "seebeck_mass_in_electron_masses": {"300 K": [2.1, 2.1, 2.2, 2.0], "600 K": [2.1, 2.1, 2.1, 1.9], "900 K": [2.0, 2.0, 1.9, 1.8]}, "highest_power_factor_over_relaxation_time_1e10_W_per_m_K2_s": {"300 K": 12, "600 K": 28, "900 K": 42}, "doping_at_that_power_factor_per_cm3": {"300 K": 3e+20, "600 K": 5e+20, "900 K": 7e+20}, "seebeck_coefficient_at_that_power_factor_microvolt_per_K": {"300 K": -135, "600 K": -158, "900 K": -164}, "gap_of_these_bands_eV": 0.82}, "structure": {"cell": {"a": 3.526, "c": 8.598}, "sites": [["Ca", "1a", 0, 0, 0], ["Ca", "2h", 0.5, 0.5, 0.266], ["Zn", "1b", 0, 0, 0.5], ["O", "1c", 0.5, 0.5, 0], ["N", "2g", 0, 0, 0.2879]], "relaxed_in": "r²SCAN", "starting_structure": "a calculated one from the Alexandria database"}, "ground_state": {"method": "r²SCAN", "program": "dft", "energy_above_hull_meV_per_atom": 11, "magnetic_order": "none"}, "notes_on_the_results": {"notes": ["The undoped crystal's own electrons and holes change the coefficient by 10 μV/K or more up to 10¹⁹ per cm³ at 900 K, and the second set's often at heavier doping and lower temperature too. Those values hang on the gap, and on giving electrons and holes the same relaxation time. r²SCAN usually makes a gap too narrow. HSE06 gives these bands a gap of 1.47 eV.", "The bands have a gap of 0.82 eV, against a gap of 0.84 eV without spin–orbit coupling.", "Within 0.3 eV of their bottom, the conduction bands have minima at R (2 valleys). Valleys with a barrier of under 15 meV between them count as one. Where two bands cross, the interpolation can make the crossing look like a valley.", "The sums count the calculated bands' states within 1.2 eV of the band edges, with BoltzTraP2's limit on the Fermi function's argument (fd._FD_XMAX) set to 60. For the second set, our script finds the mean squared velocity at each energy in bins of 0.005 meV, on up to eight randomly shifted k-meshes.", "BoltzTraP2 interpolated the bands from 411 k-points that symmetry leaves distinct, and misses further points near the edges by about 1 meV. The crystal's lattice planes lie up to 8.6 Å apart, so each k-point near a band edge was put on a line of 12 across the zone, at right angles to those planes. As a check, the sums were repeated with lines of half as many, and with a Fourier series that is smoother from one line to the next, each time with other random shifts. That changes the given tables of Seebeck coefficients and conductivities by 1% or less, with a coefficient's size taken as at least 86 μV/K and at most 500.", "The undoped values hang on the gap, and the coefficient above all on the assumption that electrons and holes have the same relaxation time. At 600 K they hold only for a perfect crystal, since a real one's defects can outnumber so few carriers. At 300 K so few carriers cross the gap that they aren't given.", "The remaining notes are on the crystal's structure and ground state.", "At its size, the gap in r²SCAN is typically 20 to 40% too narrow, by our tests, and can be under half the real one."]}, "run_times": {"this_property": ["r²SCAN+SOC single point with band energies, 3 runs (7 atoms, 192 k-points): from 6 s (bands at 64 k-points) to 21 s (bands at 109 k-points) on 16 vCPUs, summing to 37 s.", "r²SCAN+SOC single point with band energies (7 atoms, 192 k-points, bands at 234 k-points): 2.6 min on 4 vCPUs (Intel Xeon).", "BoltzTraP2, band interpolation and Boltzmann transport, 3 runs (7 atoms, 6 bands): from 7 s (411 irreducible k-points) to 12 s (273 irreducible k-points) on 4 vCPUs (AMD EPYC), summing to 30 s.", "BoltzTraP2, band interpolation and search for valleys (7 atoms, 6 bands, 183 irreducible k-points): 4 s on 4 vCPUs (AMD EPYC).", "Together these used 23 vCPU-minutes."]}}